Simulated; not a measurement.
{"formula": "Ca2AlRhO6", "space_group": "C2/m", "property": "magnetic ground state among collinear orders", "method": {"name": "r²SCAN", "program": "dft", "known_error": "On oxides and halides that come out as metals without a U in our tests, it told rightly whether a magnet has a net moment or is an antiferromagnet in 25 of 44, and gave moments to 32 of 38 that have no magnetic order. Its competing phases and elements may have used any of our builds. Put on one zero, their energies agreed within 0.13 meV per atom in nine of ten, but about one magnetic run in fifty ended in another state."}, "notes": ["The moments are spins alone, and a site's is that within a sphere whose radius is about 0.4 of its atom's shortest bond. That holds only a third to three quarters of a 4d or 5d ion's spin.", "A label such as O1 counts that element's sites, in the structure's order.", "Without a U, r²SCAN can turn an insulating oxide or halide with moments into a metal.", "r²SCAN can give a metal moments that are too large, or that the real one lacks, and can choose the wrong order."], "caution": "Some of these results are doubtful; see the notes after them.", "values": {"magnetic_order": "ferromagnetic", "kind_of_order_is_decided_in_this_method": true, "net_moment_μB_per_formula_unit": 2.0, "magnetisation_T": 0.22, "site_moments_μB": {"Rh": 0.85, "O1": 0.15, "O2": 0.15}, "spin_polarisation_at_fermi_level_percent": -99, "whole_band_gap_of_the_insulating_spin_eV": 2.25, "list_of_orders": [{"order": "parallel spins", "energy_meV_per_magnetic_atom": 0}, {"order": "spins opposed in 2/5 of the Rh–Rh pairs at 5.32 Å and all at 5.38 Å", "energy_meV_per_magnetic_atom": 7.8}, {"order": "spins opposed in 3/5 of the Rh–Rh pairs at 5.32 Å and none at 5.38 Å", "energy_meV_per_magnetic_atom": 14.4}, {"order": "spins opposed in 3/10 of the Rh–Rh pairs at 5.32 Å and none at 5.38 Å", "energy_meV_per_magnetic_atom": 15.5}]}, "structure": {"cell": {"a": 9.208, "b": 5.317, "c": 5.376, "beta": 125.7}, "sites": [["Ca", "4i", 0.2507, 0, 0.7602], ["Al", "2a", 0, 0, 0], ["Rh", "2d", 0, 0.5, 0.5], ["O", "4i", 0.2455, 0, 0.3264], ["O", "8j", 0.0439, 0.246, 0.7981]], "relaxed_in": "r²SCAN", "starting_structure": "a calculated one from the Alexandria database"}, "ground_state": {"method": "r²SCAN", "program": "dft", "energy_above_hull_meV_per_atom": 36}, "notes_on_the_results": {"notes": ["By their coarse meshes of k-points, the list's energies can be several meV off.", "The polarisation is averaged over about 0.1 eV, and is negative since it favours the minority spin.", "This is the lowest state found from nine collinear starts. The list's distances and energies, per Rh, are from rougher runs with fewer k-points, on the structure relaxed from parallel spins. With the two compared states relaxed and with the full k-points, the best other state lies 8.0 meV per Rh higher. The list leaves out further states, from +50 up.", "It is a half-metal, with its gap in the majority spin.", "The ground state leaves out spin–orbit coupling, which is strong on Rh, and can change or remove the moments, and with them the order and any gap."]}}